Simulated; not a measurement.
{"formula": "PdCu4Zn15", "space_group": "P4/mmm", "property": "plasma frequency and Fermi velocity", "method": {"name": "r²SCAN", "program": "The DFT code and BoltzTraP2 26.3.1", "known_error": "In our tests on 28 metals, its plasma frequencies missed the measured ones by 13% in the median and were mostly too high, most of all in the magnets Fe and FeSn, at 1.7 and 2.6 times the measured."}, "notes": ["BoltzTraP2 interpolated the bands from 9205 irreducible k-points. The sums over the Fermi surface are at 300 K, without spin–orbit coupling. The plasma frequency is Drude's, unscreened. All electrons are taken to have one mean free path λ, which isn't calculated. Correlations that make electrons heavier are left out."], "values": {"plasma_frequency_eV": 8.11, "rms_fermi_velocity_1e5_m_per_s": 12.6, "resistivity_times_mean_free_path_1e-16_ohm_m2": 9.73, "lowest_plasma_frequency_eV": 7.72, "highest_plasma_frequency_eV": 8.3, "resistivity_times_mean_free_path_along_best_axis_1e-16_ohm_m2": 9.23, "resistivity_times_mean_free_path_along_worst_axis_1e-16_ohm_m2": 10.9}, "structure": {"cell": {"a": 3.755, "c": 18.792}, "sites": [["Pd", "1a", 0, 0, 0], ["Cu", "2g", 0, 0, 0.2039], ["Cu", "2g", 0, 0, 0.4009], ["Zn", "1c", 0.5, 0.5, 0], ["Zn", "2e", 0, 0.5, 0.5], ["Zn", "2h", 0.5, 0.5, 0.2028], ["Zn", "2h", 0.5, 0.5, 0.4012], ["Zn", "4i", 0, 0.5, 0.1044], ["Zn", "4i", 0, 0.5, 0.3021]], "relaxed_in": "r²SCAN", "starting_structure": "a calculated one from the Alexandria database"}, "ground_state": {"method": "r²SCAN", "program": "dft", "energy_above_hull_meV_per_atom": 41, "magnetic_order": "none"}, "notes_on_the_results": {"notes": ["The plasma frequency is 8.30 eV in the ab plane and 7.72 along c, with a root mean square of 8.11. On their own k-mesh, these sums have 0.21 states per eV and atom at the Fermi level.", "The resistivity times λ is 9.23 × 10⁻¹⁶ Ω m² in the ab plane and 10.9 along c, with a harmonic mean of 9.73."]}, "run_times": {"this_property": ["r²SCAN single point with band energies, 26 runs (20 atoms, 256 k-points): from 18 s (bands at 44 k-points) to 2.1 min (bands at 869 k-points) on 16 vCPUs, summing to 34 min.", "BoltzTraP2, band interpolation and Boltzmann transport, 5 runs (20 atoms, 11 bands): from 10 s (44 irreducible k-points) to 25 s (1,296 irreducible k-points) on 4 vCPUs (AMD EPYC), summing to 85 s.", "BoltzTraP2, band interpolation and Boltzmann transport, 2 runs (20 atoms, 11 bands): 82 s (3,474 irreducible k-points) and 7.1 min (9,205 irreducible k-points) on 32 vCPUs (Intel Xeon).", "Together these used 14 vCPU-hours."]}}